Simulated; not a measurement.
{"material": "amorphous In₅₉Sn₂₄Ge₁₇ oxide", "family": "amorphous oxide semiconductors", "design": {"base": "In", "second": "Sn", "second_percent": 24, "third": "Ge", "third_percent": 17, "fourth": null, "fourth_percent": 0}, "nominal_atomic_percent": {"Ge": 6.28, "In": 21.81, "O": 63.03, "Sn": 8.87}, "method": "The learned potential PET-MAD-S 1.6 cooled 6 melts of about 101 atoms (starting temperature 3400 to 3900 K) at 74 to 87 K/ps, with its pressure corrected to DFT's, to 45% of their starting temperature, and then to 300 K in a few ps. r²SCAN+rVV10 then relaxed each glass's atoms and volume at 0 K. Springs kept the hot anions from pairing. So fast a quench leaves more disorder than a real glass has, and the composition may really crystallise or unmix. VASP then calculated the cells in r²SCAN+rVV10 at one k-point, without spin. A cell counts as relaxed if no force is over 0.15 eV/Å. A learned potential proposes how the ions follow a strain or a field, and directions in which it slides are pinned. That can leave one cell's modulus a fifth too high. The moduli are Voigt's averages, an upper bound. Neighbours are counted within 1.32 times the cation's usual distance to its three nearest anions, and their means are over the cations. The mean bond length averages each kind of bond's median. The formation energy is from the elements' crystals and molecules, whose runs had their own cutoff and k-meshes, with no correction. The electrons' responses are plain r²SCAN's. ε∞ is from our DFT code, by perturbation theory on a 3×3×3 mesh, with the cells as VASP had relaxed them. The ions' part of κ is VASP's, with Born charges from a finite field at one k-point. The spectrum is VASP's, of independent electrons on a 3×3×3 mesh, with the empty bands raised by HSE06's shift. Tauc's line is fitted where α is 30,000 to 200,000 per cm, and no gap is given where it ends well below the cells' lowest transitions. The index is at 633 nm, from our DFT code's ε∞, with that spectrum's dispersion.", "check_against_measurements": {"summary": "Against measurements on dense films and bulk glasses of oxides and oxynitrides, this method's mean error, and its root-mean-square error in a change, were: density 1% low and 5% (45 cases); Young's modulus 18% low and 21% (29 cases); index 1% high and 3% (34 cases); dielectric constant κ 3% low and 37% (76 cases); Tauc gap 13% low and 23% (31 cases, and 1 with no value). Over amorphous materials of all sorts, they were 1% high and 2% for 50 bond lengths, and 1% high and 13% for 53 coordination numbers. No formation energy or thermal conductivity was compared. Those cases had ε∞ from VASP's finite field at one k-point, so the index and κ with our DFT code's ε∞ haven't been compared with measurements.", "properties": {"density": {"bar": "met", "least_change_taken_as_resolved": "12%"}, "Young's modulus": {"bar": "missed, with an error in a change of 21% (23% among films), against a bar of 11% and 64% for predicting no change", "least_change_taken_as_resolved": "26%"}, "refractive index": {"bar": "missed, with an error in a change of 4.1% among films, against a bar of 3.5% and 19% for predicting no change", "least_change_taken_as_resolved": "7%"}, "dielectric constant κ": {"bar": "missed, with an error in a change of 37% (45% among films), against a bar of 15% and 90% for predicting no change", "least_change_taken_as_resolved": "57%"}, "mean bond length": {"bar": "missed, with an error in a change of 2.7% among films, against a bar of 2% and 22% for predicting no change", "least_change_taken_as_resolved": "4%"}, "mean coordination number": {"bar": "missed, with an error in a change of 13% (15% among films), against a bar of 10% and 69% for predicting no change", "least_change_taken_as_resolved": "17%"}}}, "density_g_per_cm3": {"mean": 6.457, "standard_error": 0.065, "cells": 6}, "youngs_modulus_gpa": {"mean": 112.27, "standard_error": 2.583, "cells": 6}, "refractive_index": {"mean": 2.128, "standard_error": 0.012, "cells": 4}, "static_dielectric_constant": {"mean": 14.983, "standard_error": 0.591, "cells": 4}, "mean_coordination": {"mean": 5.594, "standard_error": 0.052, "cells": 6}, "mean_bond_length_angstrom": {"mean": 2.09, "standard_error": 0.003, "cells": 6}, "formation_energy_ev_per_atom": {"mean": -1.775, "standard_error": 0.003, "cells": 6}, "reuss_lower_bound_on_youngs_modulus_gpa": 103.554, "neighbours": {"Ge": {"O": {"number": 4.5, "median_distance_angstrom": 1.794}}, "In": {"O": {"number": 5.811, "median_distance_angstrom": 2.167}}, "O": {"Ge": {"number": 0.448, "median_distance_angstrom": 1.794}, "In": {"number": 2.008, "median_distance_angstrom": 2.167}, "Sn": {"number": 0.825, "median_distance_angstrom": 2.064}}, "Sn": {"O": {"number": 5.833, "median_distance_angstrom": 2.064}}}, "notes_on_the_results": {"remarks": ["HSE06's highest filled and lowest empty levels at Γ, which may be a defect's, lie 2.19, 2.43, 2.16, 2.13 eV apart in the cells. It puts the six levels on each side of the gap 1.12 eV further apart, on average, than r²SCAN does.", "No Tauc gap is given, since the fitted line ends below the cells' lowest transitions.", "The cells' own indices are 2.139, 2.095, 2.152, 2.127, and those cells' mean density is 6.527 g/cm³."]}, "run_times": ["r²SCAN response to a field in our DFT code, 4 runs (100 to 103 atoms): 28 to 32 s each on one H100."]}